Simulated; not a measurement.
{"formula": "RhPdGa", "space_group": "I4mm", "property": "optical response and colour of a metal", "method": {"name": "r²SCAN", "program": "dft", "known_error": "In our tests on 21 metals, its reflectance near 633 nm missed the measured one by 4 percentage points in the median, but by 19 to 28 in copper, TiN and AuAl₂, and in an earlier test by 38 in VN."}, "notes": ["The spectrum is that of independent particles, without local fields or spin–orbit coupling. The free electrons' damping isn't calculated, but taken as 0.1 eV. The transitions between bands are smeared by 0.1 eV, and their lifetimes, which would smooth peaks and dips, are left out.", "A reflectance is a flat surface's at normal incidence, and the colour is that of its mirror reflection in daylight. They and ε are means over polarisations. The film is free-standing and has that mean ε, and the sunlight is AM1.5G. The sphere is far smaller than the wavelength, and a value for a range is a mean over photon energy.", "The lowest plasmon is taken as the first energy at which ε₁ rises through zero with an ε₂ under 2, or under 5 if that zero is sharp. The strongest peak of energy loss can lie far higher. Over 8 eV ε₁ often grazes zero, so the plasmon can be many eV wide, and another zero could have counted. Its energy hasn't been tested against measurement."], "values": {"unscreened_plasma_energy_of_free_electrons_eV": 5.9, "least_unscreened_plasma_energy_over_polarisations_eV": 5.56, "polarisation_of_plasmon_and_onset": "none, as they are those of the mean ε", "lowest_plasmon_eV": 17.87, "interband_onset_eV": null, "reflectance_percent": {"450 nm": 47, "550 nm": 60, "633 nm": 65, "650 nm": 64}, "permittivity_at_633_nm": {"ε1": -10, "ε2": 20}, "interband_ε2": {"0.5 eV": 35, "0.75 eV": 34, "1 eV": 33, "1.25 eV": 32, "1.5 eV": 24, "2 eV": 18, "3 eV": 11, "5 eV": 6.0}, "plasmonic_quality_−ε1/ε2_at_633_nm": 0.51, "colour_CIELAB": {"L*": 82, "a*": 2, "b*": 12, "C*": 12}, "sunlight_absorbed_by_an_opaque_piece_percent": 36, "daylight_through_a_10_nm_film_percent": 31, "width_of_hyperbolic_range_eV": 0.0, "absorption_of_a_small_sphere_in_water_um2_per_um3": {"400 to 700 nm": 20, "700 to 1350 nm": 4.8}, "mean_interband_ε2_from_800_to_2500_nm": 32}, "structure": {"cell": {"a": 2.914, "c": 9.978}, "sites": [["Rh", "2a", 0, 0, 0], ["Pd", "2a", 0, 0, 0.305], ["Ga", "2a", 0, 0, 0.6456]], "relaxed_in": "r²SCAN", "starting_structure": "a calculated one from the Alexandria database"}, "ground_state": {"method": "r²SCAN", "program": "dft", "energy_above_hull_meV_per_atom": 83, "magnetic_order": "none"}, "notes_on_the_results": {"notes": ["The free electrons' plasma energy is 5.90 eV (6.1 across c and 5.6 along c). The mean ε₁ first rises through zero at 4.73 eV, but with an ε₂ of 6.1 that is too damped to count as a plasmon. The lowest zero that is sharp, or has little loss, is the plasmon at 17.87 eV.", "The mean ε₂ of the transitions between bands is already over 1 at 0.3 eV, the lowest energy that is looked at, so no onset is given. A clear window, in which it stays under 1 just above the plasmon, is looked for only where the plasmon lies under 5 eV.", "At 633 nm, depending on the polarisation, it reflects 67% across c and 62% along c, a contrast of 5 points.", "The absorption of a small sphere of it in water has no strong, clear peak between 0.5 and 5 eV, but rises to 59 μm² per μm³ by 5 eV. The sphere's plasmon needs ε₁ near −3.5 and a small ε₂.", "From 4.70 eV to 6.59 eV, ε₁ is negative for one polarisation and positive for another, and that is the widest of several such stretches. But to count as hyperbolic it has to be larger in size than ε₂ in both, and no such range is 0.05 eV wide. Within that stretch it comes nearest at 5.96 eV, where ε is 1.0 + 5.1i across c and −0.93 + 5.7i along c."]}, "run_times": {"this_property": ["r²SCAN single point with independent-particle optics (3 atoms, 1,728 k-points, 49 bands, k·p interpolation between the k-points): 45 s on 4 vCPUs (AMD EPYC)."]}}